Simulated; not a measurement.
{"formula": "AgCr4SnSe8", "space_group": "F-43m", "property": "magnetic moments under pressure", "method": {"name": "r²SCAN, from cells of slightly less and more volume with the shape and atoms relaxed, at 0 K", "program": "dft", "known_error": "In our tests of r²SCAN on three strongly magnetic metals, the net moment's fall with pressure was within 12% of the measured one in two of them, but three times too small in YFe₂, and in 29 crystals whose d ln m/d ln V was 1 or more, another meta-GGA found no magnetic order in half, and typically differed by a factor of two in the rest."}, "notes": ["The values leave out spin–orbit coupling.", "The remaining notes are on the crystal's structure and ground state.", "Without a U, r²SCAN can turn an insulating sulfide or selenide with moments into a metal, as r²SCAN did GaV₄S₈ in our tests, though most such metals had no gap in HSE06 either.", "r²SCAN can give a metal moments that are too large, or that the real one lacks, and can choose the wrong order."], "values": {"log_moment_slope_with_log_volume": 0.52, "hydrostatic_bulk_modulus_GPa": 67.5}, "structure": {"cell": {"a": 10.845}, "sites": [["Ag", "4a", 0, 0, 0], ["Cr", "16e", 0.6296, 0.6296, 0.6296], ["Sn", "4c", 0.25, 0.25, 0.25], ["Se", "16e", 0.3917, 0.3917, 0.3917], ["Se", "16e", 0.8612, 0.8612, 0.8612]], "relaxed_in": "r²SCAN", "starting_structure": "a guess, made by putting other elements into another crystal's structure, and relaxing or resizing it with learned potentials"}, "ground_state": {"method": "r²SCAN", "program": "dft", "energy_above_hull_meV_per_atom": 5, "magnetic_order": "ferromagnetic"}, "notes_on_the_results": {"notes": ["With 2% less and more volume (steps of 0.02 in ln V), and the shape and atoms relaxed, in the same magnetic order, the pressure changes by +1.41 and −1.29 GPa, which is a bulk modulus of 67.5 GPa.", "The integral of the spin density's size, which is 1.05 μB per atom, changes by −1.04% when squeezed and by +1.03% when stretched, so d ln m/d ln V is 0.52. The net moment changes by −0.042 and +0.016 μB per formula unit."]}, "run_times": {"this_property": ["r²SCAN relaxation in a fixed cell, 3 runs (14 atoms, 7×7×7 k-mesh, spin-polarised): from 39 s (3 steps) to 59 s (5 steps) on 16 vCPUs (AMD EPYC), summing to 2.5 min."]}}